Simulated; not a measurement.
{"what": "Modifying a surface, as before an etch: O replaced by 2 F, on bare monoclinic ZrO₂(-111)", "coverage": "14 exchanges in the cell, which is 10.5 per nm², or 14/3 for each (1×1) cell of the unreconstructed face", "series": "The coverage changes, through 1, 2, 4, 7, 9 and 14 in the cell.", "method": "Plane-wave PAW DFT in our DFT code, with a smooth cutoff centred on 570 eV, a Γ-centred 2×2 mesh, a dipole correction, and Gaussian smearing of 0.02 eV, extrapolated to zero. Slabs and gases were relaxed in r²SCAN+rVV10. RPBE, rev-vdW-DF2 and HSE06 are single points on the r²SCAN+rVV10 structures and lattice, and of those only rev-vdW-DF2 has dispersion. The cell keeps the untreated lattice, so a modified layer can be strained. Energies have no zero-point, thermal or spin–orbit terms, and none is a barrier. Each slab's energy had a search for lower electronic states, spin-polarised ones included (a lighter one in HSE06). Each gas is the lowest of a few shapes, in each functional's own lowest spin, which needn't be the measured ground state.", "starting_surface": "Zr₃₆O₇₂, over 133.1 Å². The slab was cut from the bulk crystal, with 3 trilayers, of which the lowest is held. Its back is bare and relaxed.", "search": "Basin hopping with short anneals, on the learned potentials PET-MAD-XS and PET-MAD-S (1.6), which have no spin, tried 16,227 structures, with the added atoms on the surface, in its bonds and beneath it. From the lowest, 200 more were tried on another learned potential. The lowest structures on like materials were also tried here, first on a learned potential. The surface's own atoms could move, but none was added or lost beyond the exchange, which fixes only the net composition. A structure didn't count if a molecule had come off, if two like added atoms had bonded, if one lay among the held atoms, or if it stood over 6 Å above the starting top. DFT calculated 19 of them and relaxed 19, with PET-MAD-S choosing the optimiser's steps. The lowest in this cell needn't be the real surface's form, nor one that it can reach.", "known_errors": "This surface's values haven't been checked against measurements. On elemental metals, r²SCAN+rVV10 overbound 14 measured adatoms by a mean 12% of their bonds (0.41 eV), and RPBE erred by 5%. Against nine measured enthalpies of reactions among main-group gases, the bare electronic energies were off by a mean 2% (0.16 eV) in r²SCAN+rVV10, 8% in RPBE, 5% in rev-vdW-DF2 and 2% in HSE06. Against four of tungsten's fluorides, which also lack spin–orbit coupling, r²SCAN+rVV10 overbound by a mean 7% (0.9 eV). Removal energies haven't been checked against measurements, and aren't etch rates. They can jump by several eV between coverages, with how well the hole heals. Of about 1,600 whose remaining atoms another calculation also reached, a fifth were over 10% lower with the rest in its lowest known form. RPBE's removal energies can be far below the others'. In one test each on Si, TiN and HfO₂, relaxing the slabs in RPBE at its own volume raised them by 1, 5 and 19% (up to 0.65 eV), which closed under a fifth of that difference. A second search, twice as hard and from another seed, ended over 0.05 eV a cell above or below the first in 3 of 78 plain overlayers, and in 33 of 76 rebuilt layers. Those 33 differed by a median 3% of the mean reaction energy (0.04 eV), and four by over 10%. On the same structures and one k-point, VASP differed from our DFT code by a mean 0.7% in both 173 reaction energies (0.01 eV) and 100 removal energies (0.03 eV). Lower structures can still have been missed. A rebuilt layer's shift of levels depends on the structure that its search ended in, which all the methods share. In 76 such layers a second search moved it by a mean 22% (0.24 eV) in r²SCAN+rVV10, and by up to 2 eV, with a change of sign. It moved 78 plain overlayers' shifts by a mean 4%, and seven of those by 0.05 to 0.5 eV.", "lowest_structure_in_r²SCAN+rVV10": "Back bonds broken in the cell, besides those of the atoms that were exchanged: 3. Added atoms that lie beneath a neighbour: 11. Atoms other than H, N, O, S and halogens that lie over 1.2 Å from the starting places that they best match: 2 Zr (up to 2.3 Å; 1 lifted by over 1.5 Å, and at most 2.2).", "reaction_energies_eV (negative is downhill)": [{"reaction": "O(surface) + 2 HF(g) → 2 F(surface) + H₂O(g)", "mean_from_the_starting_surface": {"r²SCAN+rVV10": -1.71, "RPBE": -1.17, "rev-vdW-DF2": -1.46, "HSE06": -1.43}, "methods_on_its_sign": "they agree", "mean_from_9_to_14_in_the_cell": {"r²SCAN+rVV10": -1.32, "RPBE": -0.91, "rev-vdW-DF2": -1.11, "HSE06": -1.07}}, {"reaction": "O(surface) + F₂(g) → 2 F(surface) + 1/2 O₂(g)", "mean_from_the_starting_surface": {"r²SCAN+rVV10": -4.85, "RPBE": -4.21, "rev-vdW-DF2": -4.46, "HSE06": -4.63}, "methods_on_its_sign": "they agree"}], "taking_off_an_atom": {"about": "The energy to take one atom of the surface into the gas, alone or with ligands from within 5 Å. PET-MAD-S ranked up to 12 unlike atoms that have enough within that reach, mostly with only their own and the nearest others, and DFT relaxed what the easiest of those left behind. That had no further search, so each value is an upper bound on its reaction's energy in this cell. A lone atom was taken from a modified site. Bonds and moves are net changes, since a like atom can drop into the hole. Only these products were tried.", "from_this_surface": [{"leaves_as": "ZrF₄(g)", "its_unpaired_electrons_in_r²SCAN+rVV10": 0, "energy_eV": {"r²SCAN+rVV10": 2.61, "RPBE": 0.05, "rev-vdW-DF2": 1.85, "HSE06": 1.36}, "methods_on_the_sign": "they agree", "bonds_cut": {"Zr–F": 6}, "net_bonds_gained_by_the_rest": {"Zr–F": 2, "Zr–O": 1}, "its_ligands": "It had 4 of its 4 ligands already.", "atoms_tried": 12, "largest_move_of_the_rest_Å": 1.04}]}, "the_modified_layer": {"about": "All in r²SCAN+rVV10, as means over each group. For the surface's own atoms, two numbers are the values before and after the modification. Bonds are judged by distance. A back bond joins two of the starting surface's atoms, other than H and terminal groups, and counts as broken once it's 25% longer or another atom has gone into it. ICOHP (more negative for a stronger covalent bond, and not a bond energy) and the bond order ICOBI come from our DFT code's own, still provisional projection, and compare only between bonds of the same elements. Bader's charges are left out where their basins are in doubt. Löwdin's depend on the projection, and show only trends.", "added_atoms": [{"atoms": "8 F, bonded to 2 Zr", "height_over_those_Å": 0.6, "Bader_charge_e": -0.74, "Löwdin_charge_e": -0.45, "F–Zr": {"length_Å": 2.13, "range_Å": [2.01, 2.36], "ICOHP_eV": -3.75, "ICOBI": 0.41}}, {"atoms": "7 F, bonded to 1 Zr", "height_over_those_Å": 1.76, "Bader_charge_e": -0.66, "Löwdin_charge_e": -0.39, "F–Zr": {"length_Å": 1.89, "range_Å": [1.86, 1.93], "ICOHP_eV": -7.05, "ICOBI": 0.92}}, {"atoms": "6 F, bonded to 3 Zr, with at least one of those over 0.6 Å above it", "height_over_those_Å": -0.15, "Bader_charge_e": -0.79, "Löwdin_charge_e": -0.48, "F–Zr": {"length_Å": 2.283, "range_Å": [2.1, 2.6], "ICOHP_eV": -2.51, "ICOBI": 0.26}}, {"atoms": "5 F, bonded to 2 Zr, with at least one of those over 0.6 Å above it", "height_over_those_Å": -0.43, "Bader_charge_e": -0.78, "Löwdin_charge_e": -0.49, "F–Zr": {"length_Å": 2.169, "range_Å": [2.04, 2.32], "ICOHP_eV": -3.3, "ICOBI": 0.35}}, {"atoms": "2 F, bonded to 3 Zr", "height_over_those_Å": 0.9, "Bader_charge_e": -0.77, "Löwdin_charge_e": -0.47, "F–Zr": {"length_Å": 2.288, "range_Å": [2.21, 2.43], "ICOHP_eV": -2.44, "ICOBI": 0.26}}], "lowest_and_highest_added_atom_over_the_starting_top_Å": [-3.2, 2.66], "mean_distance_to_the_nearest_like_added_atom_Å": {"F": 2.51}, "the_surface's_atoms": [{"atoms": "6 Zr, bonded to 1 F of the added atoms", "rise_Å": -0.04, "Bader_charge_e": [2.69, 2.7], "change_of_Löwdin_charge_e": 0.03, "back_bonds_an_atom": {"before": 7.0, "kept": 6.0, "lost_in_the_exchange": 1.0}, "kept_back_bonds": {"to": "O", "length_Å": [2.162, 2.145], "ICOHP_eV": [-3.99, -4.19], "ICOBI": [0.504, 0.535]}}, {"atoms": "1 Zr, bonded to 2 F of the added atoms", "rise_Å": 0.24, "Bader_charge_e": [2.65, 2.73], "change_of_Löwdin_charge_e": 0.08, "back_bonds_an_atom": {"before": 6.0, "kept": 5.0, "lost_in_the_exchange": 1.0}, "kept_back_bonds": {"to": "O", "length_Å": [2.106, 2.186], "ICOHP_eV": [-4.54, -3.78], "ICOBI": [0.609, 0.476]}}, {"atoms": "2 Zr, bonded to 3 F of the added atoms", "rise_Å": 0.04, "Bader_charge_e": [2.65, 2.76], "change_of_Löwdin_charge_e": 0.1, "back_bonds_an_atom": {"before": 6.0, "kept": 4.0, "lost_in_the_exchange": 2.0}, "kept_back_bonds": {"to": "O", "length_Å": [2.191, 2.149], "ICOHP_eV": [-3.89, -4.13], "ICOBI": [0.534, 0.538]}}, {"atoms": "4 Zr, bonded to 4 F of the added atoms", "rise_Å": -0.01, "Bader_charge_e": [2.65, 2.76], "change_of_Löwdin_charge_e": 0.14, "back_bonds_an_atom": {"before": 6.5, "kept": 3.8, "lost_in_the_exchange": 2.8}, "kept_back_bonds": {"to": "O", "length_Å": [2.21, 2.127], "ICOHP_eV": [-3.58, -4.35], "ICOBI": [0.463, 0.577]}}, {"atoms": "4 Zr, bonded to 5 F of the added atoms", "rise_Å": 0.41, "Bader_charge_e": [2.65, 2.78], "change_of_Löwdin_charge_e": 0.16, "back_bonds_an_atom": {"before": 6.2, "kept": 2.5, "broken": 0.2, "lost_in_the_exchange": 3.5}, "kept_back_bonds": {"to": "O", "length_Å": [2.184, 2.121], "ICOHP_eV": [-3.9, -4.44], "ICOBI": [0.536, 0.59]}}, {"atoms": "1 lifted Zr, bonded to 7 F of the added atoms", "rise_Å": 2.25, "Bader_charge_e": [2.65, 2.88], "change_of_Löwdin_charge_e": 0.34, "back_bonds_an_atom": {"before": 6.0, "kept": 0.0, "broken": 2.0, "lost_in_the_exchange": 4.0}}], "broken_back_bonds_in_the_cell": 3}, "levels_eV": {"about": "The edges are the highest filled and lowest empty levels on the mesh, from the vacuum over the top face. The whole slab's are often states of its untreated back. They are a thin slab's, which may be surface states, and aren't the bulk's ionisation energy or electron affinity.", "edges": {"r²SCAN+rVV10": {"before": {"whole_slab": [-6.85, -2.73]}, "after": {"whole_slab": [-8.85, -4.74]}}, "HSE06": {"before": {"whole_slab": [-7.54, -2.34]}, "after": {"whole_slab": [-9.71, -4.5]}}}, "rise_of_the_vacuum_level_over_the_held_atoms'_potential": {"r²SCAN+rVV10": 2.01, "RPBE": 1.93, "rev-vdW-DF2": 1.87, "HSE06": 2.18}}, "other_structures": {"others_that_r²SCAN+rVV10_relaxed_to_within_0.01_to_0.2_eV_a_cell": 9, "some_with_other_sites_or_bonds (which needn't be the next lowest)": [{"r²SCAN+rVV10_energy_above_this_one_eV_a_cell": 0.11, "added_atoms": "10 F bonded to 2 Zr; 7 F bonded to 1 Zr; 6 F bonded to 2 Zr, with at least one of those over 0.6 Å above it; 3 F bonded to 3 Zr, with at least one of those over 0.6 Å above it; 2 F bonded to 3 Zr. Broken bonds of the surface's own: 1."}, {"r²SCAN+rVV10_energy_above_this_one_eV_a_cell": 0.39, "added_atoms": "8 F bonded to 1 Zr; 8 F bonded to 2 Zr; 7 F bonded to 3 Zr, with at least one of those over 0.6 Å above it; 4 F bonded to 2 Zr, with at least one of those over 0.6 Å above it; 1 F bonded to 3 Zr. Broken bonds of the surface's own: 2."}]}, "structure": {"about": "Relaxed in r²SCAN+rVV10, in Cartesian Å, and without its 36 deepest atoms.", "cell": [[11.97, 0.0, 0.0], [-4.981, 11.115, 0.0], [0.0, 0.0, 28.0]], "added": ["F 7.44 2.71 13.47", "F -1.31 10.72 12.86", "F 5.74 1.06 12.02", "F -0.83 7.42 11.89", "F 4.51 7.29 11.87", "F 5.43 3.49 11.55", "F 9.52 3.07 11.52", "F 10.97 0.08 11.50", "F 2.16 5.01 11.41", "F -3.38 8.58 11.22", "F 8.36 0.74 11.21", "F 1.93 0.08 10.93", "F 0.97 10.12 10.71", "F 7.55 4.23 10.71", "F 0.41 2.64 10.59", "F 6.78 6.58 10.58", "F 1.35 7.54 10.49", "F -1.30 9.35 10.10", "F 6.35 2.12 9.73", "F 10.02 1.76 9.42", "F 0.13 0.38 9.12", "F 7.98 0.07 8.83", "F 6.37 4.48 8.51", "F 0.34 8.13 8.44", "F -0.13 3.10 8.24", "F 0.61 10.59 8.22", "F 6.21 6.96 8.22", "F -1.23 6.45 7.60"], "others": ["Zr 7.35 2.42 11.62", "Zr 4.18 0.03 11.13", "O -2.29 5.62 10.42", "O 3.64 1.81 10.28", "O 3.79 9.28 10.23", "Zr 4.94 7.50 10.05", "Zr -1.00 7.13 10.04", "Zr -1.35 3.78 9.93", "Zr 5.05 10.86 9.87", "O 4.27 5.46 9.82", "O 6.30 9.13 9.76", "O 0.06 5.37 9.70", "Zr 2.13 5.67 9.62", "Zr 4.73 3.52 9.59", "Zr -3.70 9.52 9.56", "Zr 1.81 1.74 9.31", "Zr 8.03 5.66 9.22", "Zr 2.06 9.22 9.19", "O 2.55 3.71 8.94", "O -2.97 7.60 8.87", "O 3.12 7.39 8.72", "O -2.48 11.04 8.60", "O 9.16 3.99 8.57", "O 5.11 10.41 7.67", "O 4.53 2.87 7.63", "O 1.66 5.64 7.28", "O -4.04 9.39 7.28", "O 1.77 1.93 7.15", "O 2.44 9.31 7.10", "O 7.37 2.01 7.06", "O 8.10 5.73 7.06", "Zr 2.84 3.84 6.76", "Zr 8.47 0.24 6.73", "Zr -2.90 7.63 6.70", "O 4.13 5.46 6.69", "O -1.54 9.14 6.63", "O 9.81 1.80 6.61", "Zr 8.59 3.60 6.54", "Zr -2.69 11.01 6.53", "Zr 2.94 7.29 6.52", "Zr 0.38 9.70 6.27", "Zr 6.04 6.00 6.25", "Zr -0.27 2.31 6.22", "O 4.88 7.89 6.19", "O 4.24 0.46 6.16", "Zr 6.14 9.53 6.12", "O -1.37 4.19 6.10", "Zr 5.57 2.05 6.07", "Zr -0.06 5.74 6.01", "O 0.26 0.34 5.74", "O 0.92 7.71 5.72", "O 6.58 4.07 5.70", "O 7.33 7.63 5.50", "O 6.68 0.15 5.49", "O 1.08 3.90 5.49", "O -1.84 6.73 5.13", "O 3.78 3.01 5.13", "O 4.44 10.46 5.13"]}, "run_times": ["r²SCAN+rVV10 relaxation of the starting surface in our DFT code, with other functionals' single points (108 atoms): 527 s on 16 vCPUs (AMD EPYC).", "r²SCAN+rVV10 relaxations of a gas in our DFT code, with other functionals' single points, 5 runs (2 to 5 atoms): 143 to 1,851 s each on 8 vCPUs (AMD EPYC, Intel Xeon).", "relaxations with the treatment undone, on the learned potential PET-MAD-S (1.6): 160 s on 16 vCPUs (AMD EPYC).", "HSE06 single points in our DFT code, from r²SCAN+rVV10's states, 2 runs (108 to 122 atoms): 49 to 74 s each on one H200.", "basin hopping on the learned potentials PET-MAD-XS and PET-MAD-S (1.6), 2 runs (122 atoms): 3,942 to 4,520 s each on 16 vCPUs (AMD EPYC, Intel Xeon).", "random changes to structures, with no calculation: 8 s on 4 vCPUs (AMD EPYC).", "relaxations with a learned potential, and not DFT, 2 runs (122 atoms): 2 to 35 s each on one shared H100.", "r²SCAN+rVV10 relaxations of a coverage's candidates in our DFT code, with other functionals' single points, 2 runs (122 atoms): 1,204 to 2,256 s each on 16 vCPUs (AMD EPYC, AMD EPYC 9755).", "r²SCAN+rVV10 relaxations of the surfaces that products leave behind, in our DFT code, with other functionals' single points (117 atoms): 534 s on 16 vCPUs (AMD EPYC)."]}